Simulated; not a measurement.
{"formula": "Ba2RhCu", "space_group": "Amm2", "property": "optical response and colour of a metal", "method": {"name": "r²SCAN", "program": "dft", "known_error": "In our tests on 21 metals, its reflectance near 633 nm missed the measured one by 4 percentage points in the median, but by 19 to 28 in copper, TiN and AuAl₂, and in an earlier test by 38 in VN."}, "notes": ["The spectrum is that of independent particles, without local fields or spin–orbit coupling. The free electrons' damping isn't calculated, but taken as 0.1 eV. The transitions between bands are smeared by 0.1 eV, and their lifetimes, which would smooth peaks and dips, are left out.", "A reflectance is a flat surface's at normal incidence, and the colour is that of its mirror reflection in daylight. They and ε are means over polarisations. The film is free-standing and has that mean ε, and the sunlight is AM1.5G. The sphere is far smaller than the wavelength, and a value for a range is a mean over photon energy.", "r²SCAN puts the filled d bands of Cu too high, so any transitions from them begin too low, in a true metal by some tenths of an eV.", "The lowest plasmon is taken as the first energy at which ε₁ rises through zero with an ε₂ under 2, or under 5 if that zero is sharp. The strongest peak of energy loss can lie far higher."], "caution": "The crystal's structure or ground state is in some doubt; see the notes after the results.", "values": {"unscreened_plasma_energy_of_free_electrons_eV": 1.84, "least_unscreened_plasma_energy_over_polarisations_eV": 1.32, "polarisation_of_plasmon_and_onset": "along a", "lowest_plasmon_eV": 7.11, "interband_onset_eV": null, "reflectance_percent": {"450 nm": 49, "550 nm": 47, "633 nm": 46, "650 nm": 46}, "permittivity_at_633_nm": {"ε1": 3.4, "ε2": 14}, "interband_ε2": {"0.5 eV": 55, "0.75 eV": 34, "1 eV": 20, "1.25 eV": 16, "1.5 eV": 14, "2 eV": 13, "3 eV": 10, "5 eV": 3.6}, "colour_CIELAB": {"L*": 74, "a*": -1, "b*": -2, "C*": 2}, "sunlight_absorbed_by_an_opaque_piece_percent": 50, "daylight_through_a_10_nm_film_percent": 31, "width_of_hyperbolic_range_eV": 0.0, "absorption_of_a_small_sphere_in_water_um2_per_um3": {"400 to 700 nm": 18, "700 to 1350 nm": 6.6}, "mean_interband_ε2_from_800_to_2500_nm": 25}, "structure": {"cell": {"a": 4.64, "b": 4.651, "c": 11.14}, "sites": [["Ba", "2a", 0, 0, 0], ["Ba", "2b", 0.5, 0, 0.2839], ["Rh", "2a", 0, 0, 0.6756], ["Cu", "2b", 0.5, 0, 0.5946]], "relaxed_in": "r²SCAN", "starting_structure": "a calculated one from the Alexandria database"}, "ground_state": {"method": "r²SCAN", "program": "dft", "energy_above_hull_meV_per_atom": 56, "magnetic_order": "none"}, "notes_on_the_results": {"notes": ["The free electrons' plasma energy is 1.84 eV (2.6 along a, 1.3 along b and 1.4 along c). The plasmon is given for light polarised along a, where the crystal conducts best. That polarisation's ε₁ first rises through zero at 0.22 eV, but with an ε₂ of 133 that is too damped to count as a plasmon. The lowest zero that is sharp, or has little loss, is the plasmon at 7.11 eV. By axis, the lowest plasmons are: 7.11 eV (a zero at 0.22 eV is too damped) along a, none under 8 eV (a zero at 0.12 eV is too damped) along b and 7.23 eV (a zero at 0.18 eV is too damped) along c.", "For light polarised along a, the ε₂ of the transitions between bands is already over 1 at 0.3 eV, the lowest energy that is looked at, so no onset is given. A clear window, in which it stays under 1 just above the plasmon, is looked for only where the plasmon lies under 5 eV.", "At 633 nm, by axis, ε is −2.2 + 13i along a, 2.7 + 18i along b and 9.7 + 10i along c. Depending on the polarisation, it reflects 50% along a, 49% along b and 37% along c, a contrast of 13 points.", "The absorption of a small sphere of it in water has no strong, clear peak between 0.5 and 5 eV, but rises to 110 μm² per μm³ by 5 eV. The sphere's plasmon needs ε₁ near −3.5 and a small ε₂.", "From 0.51 eV to 3.40 eV, ε₁ is negative for one polarisation and positive for another, and that is the widest of several such stretches. But to count as hyperbolic it has to be larger in size than ε₂ in both, and no such range is 0.05 eV wide. Within that stretch it comes nearest at 1.07 eV, where ε is −11 + 22i along a, 2.5 + 19i along b and 6.3 + 12i along c.", "The remaining notes are on the crystal's structure and ground state.", "The crystal lies 56 meV per atom above another structure of this formula, one from OQMD in space group P6_3/mmc."]}, "run_times": {"this_property": ["r²SCAN single point with independent-particle optics (4 atoms, 504 k-points, 252-point k-mesh for the optics, 78 bands, k·p interpolation between the k-points): 99 s on 4 vCPUs (Intel Xeon)."]}}